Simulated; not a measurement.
{"formula": "KAc2I7", "space_group": "Cmmm", "property": "electric field gradients and quadrupole couplings", "method": {"name": "r²SCAN+rVV10", "program": "dft", "known_error": "In our tests on 74 crystals, 83 quadrupole couplings of various elements lay typically 10% from the measured ones, and within 25% four times in five, though small ones can be far off."}, "notes": ["The gradients are for atoms at rest. Vzz is the tensor's principal value of largest size. A coupling is the size of eQVzz/h, for the isotope's tabulated quadrupole moment Q (Stone, IAEA, INDC(NDS)-0833, 2021). A site's number counts its element's sites in the structure's order.", "Spin–orbit coupling is left out, which can move the gradients at and beside I. In our tests it moved some heavy elements' by next to nothing, and Bi's in Bi₂Se₃ by over half.", "We haven't compared a gradient at Ac with measurement, so the known error doesn't cover it.", "The remaining notes are on the crystal's structure and ground state.", "The gap of a halide in r²SCAN+rVV10 is typically 25 to 35% too narrow, by our tests.", "With spin–orbit coupling a gap in r²SCAN+rVV10 is usually too narrow, so it needn't be nearer the real one than the gap without."], "caution": "Some of these results are doubtful; see the notes after them.", "structure": {"cell": {"a": 10.285, "b": 16.261, "c": 6.397}, "sites": [["K", "2a", 0, 0, 0], ["Ac", "4j", 0, 0.2997, 0.5], ["I", "2c", 0.5, 0, 0.5], ["I", "4i", 0, 0.2709, 0], ["I", "8q", 0.1888, 0.1326, 0.5]], "relaxed_in": "r²SCAN+rVV10", "starting_structure": "a guess, made by putting other elements into a known structure and scaling its cell"}, "values": {"sites": {"K": {"Vzz_1e21_V_per_m2": 0.36, "asymmetry": 0.8, "isotope": "39K", "quadrupole_coupling_size_MHz": 0.531, "highest_NQR_line_MHz": 0.293}, "Ac": {"Vzz_1e21_V_per_m2": 7.8, "asymmetry": 0.76}, "I1": {"Vzz_1e21_V_per_m2": -23.5, "asymmetry": 0.89, "Vzz_axis": "along a", "isotope": "127I", "quadrupole_coupling_size_MHz": 392, "highest_NQR_line_MHz": 105}, "I2": {"Vzz_1e21_V_per_m2": 16.6, "asymmetry": 0.3, "Vzz_axis": "along c (towards a neighbouring Ac)", "isotope": "127I", "quadrupole_coupling_size_MHz": 276, "highest_NQR_line_MHz": 81.4}, "I3": {"Vzz_1e21_V_per_m2": 6.89, "asymmetry": 0.36, "Vzz_axis": "at 50° to its shortest bond (to Ac)", "isotope": "127I", "quadrupole_coupling_size_MHz": 115, "highest_NQR_line_MHz": 33.6}}}, "ground_state": {"method": "r²SCAN+rVV10", "program": "dft", "energy_above_hull_meV_per_atom": 143, "magnetic_order": "none"}, "notes_on_the_results": {"notes": ["By Löwdin's projections, I1's p orbital along the axis of Vzz holds 1.85 electrons, and the two across it 1.73 each on average; I2's p orbital along the axis of Vzz holds 1.66 electrons, and the two across it 1.82 each on average; I3's p orbital along the axis of Vzz holds 1.72 electrons, and the two across it 1.82 each on average. These counts move charge from anions to cations, so they compare only between sites with like neighbours, and to about 0.03 electron. In our tests an imbalance of under 0.2 electron followed the gradient poorly.", "Where the asymmetry is near 1, Vzz's sign and axis say little."]}, "run_times": {"this_property": ["r²SCAN+rVV10 single point with electric field gradients (10 atoms, 72 k-points): 55 s on 4 vCPUs (Intel Xeon).", "r²SCAN+rVV10 single point (10 atoms, 72 k-points): 76 s on 4 vCPUs (Intel Xeon).", "Together these used 8.7 vCPU-minutes."]}}